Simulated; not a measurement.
{"formula": "U2O(PO4)2", "space_group": "Cmce", "property": "magnetic ground state among collinear orders", "method": {"name": "r²SCAN+U (U = 1 eV on uranium)", "program": "dft", "known_error": "On oxides and halides of Ce and uranium we have tested it on only two measured magnets, which are too few to give its error."}, "notes": ["The moments are spins alone, and a site's is that within a sphere whose radius is about 0.4 of its atom's shortest bond.", "The values with spin–orbit coupling rest on a further run, with no atom moved and the spins started along c. All the others leave it out.", "The moments on uranium are the spins alone, without the orbital moment, which opposes the spin and is usually as large or larger. The real moments on uranium, and their order, may be quite different, or they may vanish.", "In our tests on UO₂, CeO₂ and CeF₃, the gap in r²SCAN+U was about 1 to 3 eV too narrow (against the measured gaps in Chen and Kaltsoyannis, J. Phys. Chem. C 126, 11426, 2022; Lukens et al., Chemical Science, 2023; and Itoh et al., Journal of Luminescence, 2009).", "With spin–orbit coupling a gap in r²SCAN+U is usually too narrow, so it needn't be nearer the real one than the gap without."], "caution": "Some of these results are doubtful; see the notes after them.", "values": {"magnetic_order": "antiferromagnetic", "kind_of_order_is_decided_in_this_method": true, "net_moment_μB_per_formula_unit": 0.0, "site_moments_μB": {"U": [1.6, -1.6]}, "with_spin_orbit": {"sizes_of_spin_moments_μB": {"U": 1.5}}, "without_it_on_the_same_k_points": {"sizes_of_spin_moments_μB": {"U": 1.6}}, "list_of_orders": [{"order": "the ground state's order (spins opposed in all of the U–U pairs at 4.05 Å, all at 4.17 Å and none at 5.81 Å)", "energy_meV_per_magnetic_atom": -5.2}, {"order": "spins opposed in all of the U–U pairs at 4.05 Å, all at 4.17 Å and all at 5.81 Å", "energy_meV_per_magnetic_atom": -5.2}, {"order": "spins opposed in half of the U–U pairs at 4.05 Å, all at 4.17 Å and half at 5.81 Å", "energy_meV_per_magnetic_atom": -5.1}, {"order": "spins opposed in none of the U–U pairs at 4.05 Å, all at 4.17 Å and none at 5.81 Å", "energy_meV_per_magnetic_atom": -4.5}, {"order": "parallel spins", "energy_meV_per_magnetic_atom": 0}]}, "structure": {"cell": {"a": 7.117, "b": 9.054, "c": 12.75}, "sites": [["U", "8f", 0, 0.2082, 0.0698], ["P", "8f", 0, 0.1092, 0.3575], ["O", "4a", 0, 0, 0], ["O", "8f", 0, 0.0576, 0.6231], ["O", "8f", 0, 0.1407, 0.2412], ["O", "16g", 0.1689, 0.1827, 0.4147]], "relaxed_in": "r²SCAN+U (U = 1 eV on uranium)", "starting_structure": "a calculated one from the Materials Project"}, "ground_state": {"method": "r²SCAN+U", "program": "dft", "energy_above_hull_meV_per_atom": 0}, "notes_on_the_results": {"notes": ["By their coarse meshes of k-points, the list's energies can be several meV off.", "Spins are opposed in all of the U–U pairs at 4.05 Å and in all at 4.17 Å. The spins form (001) layers 1.8 to 4.6 Å apart, two up and two down. The pairs that O bridges at over 140° are U–O–U at 4.17 Å (180°), all opposed.", "This is the lowest state found from 12 collinear starts. The list's distances and energies, per U, are from rougher runs with fewer k-points, on the structure relaxed from parallel spins. With the full k-points, and relaxed only where that promised a gain, this state lies 5.3 meV per U below parallel spins. Relaxing this order promised next to no gain, so its structure is the one to which the parallel start relaxed. The list leaves out further states, from −4.5 up.", "The electrons with a U may settle in several states, and this is the lowest that a search found in this cell."]}}